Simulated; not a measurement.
{"formula": "Na4WO5", "space_group": "P-1", "property": "Bader charges", "method": {"name": "r²SCAN, with Bader's analysis of the density", "program": "our DFT code", "known_error": "In our tests on over 100 crystals, our DFT code's and VASP's mean charges of an element differed by 0.01 e in the median, and by about 0.3 e at most, in perchlorates, where our DFT code's match a calculation with all the electrons."}, "notes": ["Sites are numbered by element in the order of the structure's list, and are given only where an element's atoms differ by 0.05 e or more.", "A Bader charge is not an oxidation state: in a salt it's usually smaller, and in an alloy it also counts how the atoms share the space.", "Our own script averages the atoms' charges, and gives any maximum of the density on a bond between two like atoms of a non-metal or metalloid to those atoms.", "The values leave out spin–orbit coupling.", "The remaining notes are on the crystal's structure and ground state.", "A crystal with this formula and space group has been made, but this one began from another, predicted structure, and needn't have the same arrangement of atoms.", "In a wide-gap oxide of Ti, V, Nb, Ta, Mo or W, the gap in r²SCAN is typically 0 to 15% below the measured edge of absorption, by our tests."], "structure": {"cell": {"a": 5.639, "b": 6.421, "c": 7.207, "alpha": 103.77, "beta": 98.83, "gamma": 106.12}, "sites": [["Na", "1a", 0, 0, 0], ["Na", "1c", 0, 0.5, 0], ["Na", "2i", 0.1789, 0.3928, 0.3865], ["Na", "2i", 0.1974, 0.8937, 0.3968], ["Na", "2i", 0.4072, 0.8024, 0.7975], ["W", "2i", 0.3986, 0.2954, 0.7885], ["O", "2i", 0.147, 0.0126, 0.7281], ["O", "2i", 0.1516, 0.4317, 0.7128], ["O", "2i", 0.3434, 0.3837, 0.0801], ["O", "2i", 0.3502, 0.8217, 0.1159], ["O", "2i", 0.4873, 0.2683, 0.55]], "relaxed_in": "r²SCAN", "starting_structure": "a calculated one from the Alexandria database"}, "values": {"mean_charges_e": {"Na": 0.87, "W": 3.08, "O": -1.31}, "charges_of_unlike_sites_e": {"O1": -1.3, "O2": -1.33, "O3": -1.36, "O4": -1.3, "O5": -1.26}, "mean_basin_volumes_Å3": {"Na": 7.9, "W": 8.9, "O": 15.6}}, "ground_state": {"method": "r²SCAN", "program": "our DFT code", "energy_above_hull_meV_per_atom": 0, "magnetic_order": "none"}, "run_times": {"this_property": ["Our DFT code, r²SCAN single point with Bader charges (20 atoms, 175 k-points): 7 s on 16 vCPUs (AMD EPYC)."]}}